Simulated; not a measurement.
{"formula": "Y6PtP2Se3", "space_group": "C2/m", "property": "relaxed structure and formation energy", "method": {"name": "r²SCAN", "program": "dft", "known_error": "On compounds other than oxides and halides in our tests, it missed measured formation enthalpies by 0.06 eV per atom and volumes by 1.6% on average. Its competing phases and elements may have used any of our builds. Put on one zero, their energies agreed within 0.13 meV per atom in nine of ten, but about one magnetic run in fifty ended in another state."}, "notes": ["A learned potential took the relaxation's first steps, and DFT finished it. No distortion of lower symmetry was looked for, except any that an order of spins or orbitals brings, so the crystal may be unstable against one.", "The values with spin–orbit coupling rest on a further run, with no atom moved. All the others leave it out.", "The hull is built from a list of measured and predicted phases of these elements, in the same method. Most of those were relaxed by a learned potential and then loosely by DFT, which in a few left the potential's cell as it was.", "In our tests the cohesive energies of 22 transition metals missed by 0.4 eV per atom on average, and a compound carries its elements' errors in proportion.", "The states at the Fermi level are averaged over about 0.1 eV.", "A label such as Y1 counts that element's sites, in the structure's order.", "Our list of phases has no other structure of this formula, so none was compared."], "values": {"formation_energy_eV_per_atom": -1.899, "energy_above_hull_meV_per_atom": 37, "cohesive_energy_eV_per_atom": 5.63, "band_gap_eV": 0.0, "states_at_fermi_level_per_eV_per_atom": 0.47, "unenhanced_sommerfeld_coefficient_mJ_per_K2_per_mol_of_atoms": 1.1, "density_g_per_cm3": 5.96, "volume_Å3_per_atom": 23.84, "magnetic_order": "none", "formation_energy_with_spin_orbit_eV_per_atom": -1.897, "band_gap_with_spin_orbit_eV": 0.0, "states_at_fermi_level_with_spin_orbit_per_eV_per_atom": 0.51, "dimensions_of_bonding": 3, "is_polar": false, "nearest_neighbours_Å": {"Y–P": 2.78, "Y–Pt": 2.79, "Y–Se": 2.89}, "neighbours": {"Y1": "2 P at 2.81 Å, 1 Pt at 2.86 Å and 3 Se (1 at 2.89 and 2 at 2.97 Å)", "Y2": "3 P (2 at 2.78 and 1 at 2.79 Å) and 3 Se (2 at 2.94 and 1 at 2.98 Å) [YP₃Se₃ octahedron, angles 86 to 93°]", "Y3": "2 Pt at 2.79 Å, 1 P at 2.84 Å and 3 Se (2 at 2.95 and 1 at 3.00 Å)", "Pt": "6 Y (4 at 2.79 and 2 at 2.86 Å) [octahedron]", "P": "6 Y at 2.78 to 2.84 Å", "Se1 and Se2": "6 Y at 2.89 to 3.00 Å"}, "shortest_distances_of_other_pairs_Å": {"Y–Y": 3.86}, "lowest_mixture_of_other_formulas": [{"formula": "Y2PSe", "space_group": "R-3m", "share_of_atoms": 0.667, "formation_energy_eV_per_atom": -2.048, "structure_is_by_analogy": true}, {"formula": "Y6PtSe5", "space_group": "C2/m", "share_of_atoms": 0.2, "formation_energy_eV_per_atom": -1.953, "structure_is_from": "Alexandria"}, {"formula": "YPt", "space_group": "Pnma", "share_of_atoms": 0.133, "formation_energy_eV_per_atom": -1.351, "structure_is_from": "the Materials Project"}], "energy_above_that_mixture_meV_per_atom": 37}, "structure": {"cell": {"a": 17.864, "b": 4.022, "c": 8.199, "beta": 103.8}, "sites": [["Y", "4i", 0.165, 0, 0.0953], ["Y", "4i", 0.1715, 0, 0.5717], ["Y", "4i", 0.4957, 0, 0.7613], ["Pt", "2a", 0, 0, 0], ["P", "4i", 0.3323, 0, 0.6646], ["Se", "2c", 0, 0, 0.5], ["Se", "4i", 0.3316, 0, 0.1688]], "relaxed_in": "r²SCAN", "before_relaxation": {"source": "a calculated one from the Alexandria database", "space_group": "C2/m", "cell": {"a": 17.865, "b": 4.032, "c": 8.226, "beta": 103.74}, "sites": [["Y", "4i", 0.1657, 0, 0.0971], ["Y", "4i", 0.1717, 0, 0.572], ["Y", "4i", 0.4952, 0, 0.7579], ["Pt", "2a", 0, 0, 0], ["P", "4i", 0.3325, 0, 0.6645], ["Se", "2c", 0, 0, 0.5], ["Se", "4i", 0.3322, 0, 0.1683]]}}, "notes_on_the_results": {"notes": ["Through its 2 P and 3 Se, Y1 shares edges with 8 Y, and corners with 9 Y (Y–P/Se–Y 87 to 179°). Through its 3 P and 3 Se, Y2 shares edges with 12 Y, and corners with 6 Y (Y–P/Se–Y 179 to 180°). Through its 1 P and 3 Se, Y3 shares edges with 5 Y, and corners with 10 Y (Y–P/Se–Y 86 to 180°). That count leaves out Pt.", "The formation energy is relative to hcp Y (ferromagnetic in r²SCAN, unlike the real metal; the moments lower that metal by about 40 meV per Y atom), fcc Pt, black P (measured enthalpies usually start from red P or else from white P, which lies higher) and trigonal Se.", "No lower state came from starting with parallel or opposed spins."]}, "run_times": {"relaxation_and_ground_state": ["The learned potential PET-MAD, first guess at the structure, which DFT may not use (12 atoms): 17 s on 4 vCPUs (AMD EPYC).", "r²SCAN single point, 4 runs (12 atoms): from 18 s (144 k-points, light settings) to 28 s (36 k-points, spin-polarised) on 4 vCPUs (AMD EPYC), summing to 85 s.", "r²SCAN single point, 9 runs: from 9 s (12 atoms, 135 k-points, spin-polarised, light settings) to 2.1 min (24 atoms, 72 k-points, spin-polarised, light settings) on 16 vCPUs (AMD EPYC), summing to 3.9 min.", "r²SCAN relaxation (12 atoms, 135 k-points, 5 steps): 18 s on 16 vCPUs (AMD EPYC).", "r²SCAN single point with band energies (12 atoms, 160 k-points, bands at 225 k-points): 17 s on 16 vCPUs (AMD EPYC).", "r²SCAN single point with density of states (12 atoms, 80 k-points, 640-point k-mesh for the density of states): 13 s on 16 vCPUs (AMD EPYC).", "r²SCAN+SOC single point with density of states (12 atoms, 80 k-points, 640-point k-mesh for the density of states): 51 s on 16 vCPUs (AMD EPYC).", "Together these used 95 vCPU-minutes."]}}